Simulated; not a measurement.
{"formula": "RbKGa2H8", "space_group": "R-3", "property": "refractive index and optical absorption", "method": {"name": "r²SCAN by independent particles, moved to HSE06's gap, without excitons, local fields, phonons or spin–orbit coupling", "program": "dft", "known_error": "In our tests on 54 crystals with direct gaps over 1.2 eV, it missed the refractive index measured below the gap by 3% on average, while Abbe numbers were about a quarter too high, and absorption near the edge was often only half the measured."}, "notes": ["The onsets share the error of HSE06's gap. In our tests on 19 crystals other than halides to which it gave over 6 eV, HSE06 missed the measured gap, mostly an edge of absorption, by 0.65 eV on average, and was usually too narrow.", "Coordinates of k are in the reciprocal axes of the conventional cell.", "The remaining notes are on the crystal's structure and ground state.", "The gap in r²SCAN is typically 20 to 30% too narrow, by our tests."], "values": {"refractive_index_at_long_wavelengths": 1.61, "electronic_permittivity": 2.58, "refractive_index_at_589_nm": 1.63, "refractive_index_at_589_nm_by_polarisation": {"across c": 1.64, "along c": 1.63}, "birefringence_at_long_wavelengths": 0.005, "birefringence_at_589_nm": 0.005, "abbe_number": 32, "onset_of_direct_absorption_at_1_per_μm_eV": 6.25, "onset_above_band_gap_eV": 0.17, "onset_of_direct_absorption_at_10_per_μm_eV": 6.49, "direct_absorption_at_589_nm_per_μm": 0, "efficiency_of_an_ideal_solar_cell_0.5_μm_thick_by_direct_absorption_percent": 0.0}, "structure": {"cell": {"a": 5.371, "c": 23.997}, "sites": [["Rb", "3a", 0, 0, 0], ["K", "3b", 0, 0, 0.5], ["Ga", "6c", 0, 0, 0.252], ["H", "6c", 0, 0, 0.3182], ["H", "18f", 0.021, 0.4446, 0.4363]], "relaxed_in": "r²SCAN", "starting_structure": "a calculated one from the Alexandria database"}, "ground_state": {"method": "r²SCAN", "program": "dft", "energy_above_hull_meV_per_atom": 13, "magnetic_order": "none"}, "notes_on_the_results": {"notes": ["Every transition is moved up by 0.70 eV, which makes the least direct gap 6.24 eV, as in HSE06. The band gap in HSE06 is 6.08 eV, and without phonons nothing is absorbed between the two.", "The transition across r²SCAN's least direct gap, at a point near k = (0.01, 0.31, 1.4), is weak: its Kane energy 2|p|²/m is 0.44 eV, as a mean over polarisations (0.46 across c and 0.41 along c). The first transition at that point whose mean Kane energy is 1 eV or more lies 0.33 eV higher.", "Up to 13 eV, the mean ε₂, smoothed by 0.1 eV, has a peak of 5.7 at 7.4 eV."]}, "run_times": {"this_property": ["HSE06 single point with band energies (12 atoms, 32 k-points, bands at 2 k-points): 11 s on 16 vCPUs (Intel Xeon).", "r²SCAN single point with independent-particle optics (12 atoms, 81 k-points, 70 bands, k·p interpolation between the k-points): 41 s on 4 vCPUs (Intel Xeon).", "r²SCAN single point with independent-particle optics (12 atoms, 81 k-points, 1 k-point for the optics, 28 empty bands): 16 s on 4 vCPUs (Intel Xeon).", "Together these used 6.7 vCPU-minutes."]}}